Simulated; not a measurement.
{"formula": "Tm3Au3Sb4", "space_group": "I-43d", "property": "infrared spectrum", "method": {"name": "r²SCAN, from the harmonic vibrations at Γ and the Born charges", "program": "our DFT code", "known_error": "In our tests of r²SCAN on 200 measured infrared and Raman lines of 41 crystals, half of the frequencies were within 1.6% and nine in ten within 7%, soft ones worst, but no intensity was compared with a measurement; none of those tests used our PAW files with 4f in the core."}, "notes": ["By symmetry, the optical modes are A1 + 4E, seen in Raman spectra alone; 8T2, seen in both Raman and infrared spectra; and 3A2 + 7T1, seen in neither.", "Only a few kinds of bond are examined in naming a mode's motion, so it may also stretch others.", "The lines are at their harmonic, transverse frequencies. Stability away from Γ wasn't calculated. Intensities are areas, averaged over directions and for a mole of the formula as it's written. A relative one has the largest as 100, and is null where symmetry forbids the line. Only the main shares of the kinetic energy are given.", "The values leave out spin–orbit coupling.", "The remaining notes are on the crystal's structure and ground state.", "Tm is calculated as trivalent, with its 4f electrons held in the core, so their moment and levels are left out. Its PAW file is pslibrary's, regenerated with an added f projector that was set by agreement with VASP.", "Tm's empty 4f level may really lie below the conduction band, and narrow the gap.", "The ground state's values with spin–orbit coupling are our DFT code's without it, plus the changes that VASP finds in r²SCAN, since our DFT code can't add it with our PAW files that hold 4f electrons in the core."], "caution": "Some of these results are doubtful; see the notes after them.", "structure": {"cell": {"a": 9.811}, "sites": [["Tm", "12a", 0.375, 0, 0.25], ["Au", "12b", 0.875, 0, 0.25], ["Sb", "16c", 0.0885, 0.0885, 0.0885]], "relaxed_in": "r²SCAN", "starting_structure": "a calculated one from the Materials Project"}, "values": {"infrared_active_lines": 8, "strongest_line_cm-1": 104, "its_intensity_km_per_mol": 382, "total_intensity_km_per_mol": 1025, "highest_polar_longitudinal_frequency_cm-1": 171, "lines": [{"frequency_cm-1": 49, "symmetry": "T2", "relative_intensity": 18, "raman_active": true, "kinetic_energy": "Au 53%, Tm 36%"}, {"frequency_cm-1": 50, "symmetry": "T1", "relative_intensity": null, "raman_active": false, "kinetic_energy": "Au 60%, Tm 27%"}, {"frequency_cm-1": 57, "symmetry": "T2", "relative_intensity": 8, "raman_active": true, "kinetic_energy": "Au 58%, Sb 28%"}, {"frequency_cm-1": 61, "symmetry": "A2", "relative_intensity": null, "raman_active": false, "kinetic_energy": "Tm 61%, Sb 23%, Au 15%"}, {"frequency_cm-1": 66, "symmetry": "T1", "relative_intensity": null, "raman_active": false, "kinetic_energy": "Au 76%, Sb 19%"}, {"frequency_cm-1": 67, "symmetry": "E", "relative_intensity": null, "raman_active": true, "kinetic_energy": "Tm 78%"}, {"frequency_cm-1": 73, "symmetry": "E", "relative_intensity": null, "raman_active": true, "kinetic_energy": "Au 47%, Sb 33%, Tm 20%"}, {"frequency_cm-1": 87, "symmetry": "T1", "relative_intensity": null, "raman_active": false, "kinetic_energy": "Tm 78%, Sb 19%"}, {"frequency_cm-1": 87, "symmetry": "T2", "relative_intensity": 0, "raman_active": true, "kinetic_energy": "Tm 72%, Au 17%"}, {"frequency_cm-1": 95, "symmetry": "A1", "relative_intensity": null, "raman_active": true, "kinetic_energy": "Sb 100%"}, {"frequency_cm-1": 96, "symmetry": "T2", "relative_intensity": 91, "raman_active": true, "kinetic_energy": "Tm 62%, Sb 19%, Au 19%"}, {"frequency_cm-1": 98, "symmetry": "T1", "relative_intensity": null, "raman_active": false, "kinetic_energy": "Tm 63%, Sb 23%"}, {"frequency_cm-1": 104, "symmetry": "T2", "relative_intensity": 100, "raman_active": true, "kinetic_energy": "Tm 68%, Au 18%"}, {"frequency_cm-1": 108, "symmetry": "A2", "relative_intensity": null, "raman_active": false, "kinetic_energy": "Sb 41%, Tm 39%, Au 20%"}, {"frequency_cm-1": 117, "symmetry": "T1", "relative_intensity": null, "raman_active": false, "kinetic_energy": "Sb 63%, Au 20%, Tm 16%"}, {"frequency_cm-1": 119, "symmetry": "T2", "relative_intensity": 40, "raman_active": true, "kinetic_energy": "Sb 58%, Au 31%"}, {"frequency_cm-1": 139, "symmetry": "A2", "relative_intensity": null, "raman_active": false, "kinetic_energy": "Au 65%, Sb 35%", "motion": "stretches Au–Sb"}, {"frequency_cm-1": 145, "symmetry": "T1", "relative_intensity": null, "raman_active": false, "kinetic_energy": "Sb 82%", "motion": "stretches Au–Sb"}, {"frequency_cm-1": 146, "symmetry": "T2", "relative_intensity": 0, "raman_active": true, "kinetic_energy": "Sb 73%, Au 25%", "motion": "stretches Au–Sb"}, {"frequency_cm-1": 151, "symmetry": "E", "relative_intensity": null, "raman_active": true, "kinetic_energy": "Sb 98%", "motion": "stretches Au–Sb"}, {"frequency_cm-1": 155, "symmetry": "T1", "relative_intensity": null, "raman_active": false, "kinetic_energy": "Sb 83%, Au 16%", "motion": "stretches Au–Sb"}, {"frequency_cm-1": 170, "symmetry": "T2", "relative_intensity": 12, "raman_active": true, "kinetic_energy": "Sb 56%, Au 42%", "motion": "stretches Au–Sb"}, {"frequency_cm-1": 180, "symmetry": "E", "relative_intensity": null, "raman_active": true, "kinetic_energy": "Sb 62%, Au 38%", "motion": "stretches Au–Sb"}]}, "ground_state": {"method": "r²SCAN", "program": "our DFT code", "energy_above_hull_meV_per_atom": 0, "magnetic_order_without_4f_moments": "none"}, "notes_on_the_results": {"notes": ["The second strongest line, at 96 cm⁻¹, is 91% as strong as the strongest, so a small error could make them change places.", "The Born charges, as means over directions and each element's atoms, are 3.43 for Tm, −1.09 for Au and −1.75 for Sb. A line's dipole needn't follow from the mean Born charges, since their principal values run from 2.86 to 4.56 for Tm and from −2.31 to −1.47 for Sb. A flat surface's strongest phonon polariton, at which the permittivity is −1, lies at 122 cm⁻¹.", "The remaining notes are on the crystal's structure and ground state.", "Without spin–orbit coupling, a narrow gap in r²SCAN of a compound of Sb, Te, Hg or Tl can be too wide as well as too narrow."]}, "run_times": {"this_property": ["Our DFT code, r²SCAN DFPT Γ-point phonons, permittivity and Born charges with their ground state (20 atoms, 4×4×4 k-mesh, 8×8×8 k-mesh for the field's response in a reduced basis): 16 min on 16 vCPUs (Intel Xeon)."]}}